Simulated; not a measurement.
{"formula": "MgIrO4", "space_group": "P2_1/c", "property": "altermagnetism and spin splitting", "method": {"name": "r²SCAN", "program": "dft", "known_error": "Its classing of a given order agreed with a second analysis for all 137 antiferromagnets in our tests, so it is as sure as the calculated order and structure."}, "notes": ["These values belong to the calculated collinear order, which may well not be the real one, and another order would have others.", "In the calculated order, spins are opposed in all of the Ir–Ir pairs at 3.57 Å and in none at 4.62 Å. The real crystal's pattern can be another.", "The values leave out spin–orbit coupling.", "The remaining notes are on the crystal's structure and ground state.", "Without a U, r²SCAN can turn an insulating oxide or halide with moments into a metal.", "The magnetic orders were compared without spin–orbit coupling, which is strong on Ir, and can change which is lowest.", "r²SCAN can give a metal moments that are too large, or that the real one lacks, and can choose the wrong order."], "structure": {"cell": {"a": 5.598, "b": 4.62, "c": 5.443, "beta": 112.76}, "sites": [["Mg", "2a", 0, 0, 0], ["Ir", "2d", 0.5, 0, 0.5], ["O", "4e", 0.1793, 0.1867, 0.3731], ["O", "4e", 0.3561, 0.7096, 0.664]], "relaxed_in": "r²SCAN", "starting_structure": "a calculated one from the Open Quantum Materials Database"}, "values": {"is_altermagnet": false, "largest_spin_moment_within_a_sphere_μB": 0.76, "best_other_order_less_best_altermagnet_meV_per_magnetic_atom": -6.1}, "ground_state": {"method": "r²SCAN", "program": "dft", "energy_above_hull_meV_per_atom": 53, "magnetic_order": "antiferromagnetic"}, "notes_on_the_results": {"notes": ["It isn't an altermagnet, since a translation takes one spin's atoms to the other's, which makes the two spins' bands the same at every k-point. Of the orders that were searched, the best altermagnet lies 6.1 meV per Ir higher.", "The remaining notes are on the crystal's structure and ground state.", "Spin–orbit coupling takes the ground state's density of states at the Fermi level from 0.10 to 0.13 per eV per atom."]}}